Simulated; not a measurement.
{"formula": "V5Ge", "space_group": "Cmmm", "property": "magnetic moments under pressure", "method": {"name": "r²SCAN, from cells of slightly less and more volume with the shape and atoms relaxed, at 0 K", "program": "dft", "known_error": "In our tests of r²SCAN on three strongly magnetic metals, the net moment's fall with pressure was within 12% of the measured one in two of them, but three times too small in YFe₂, and in 29 crystals whose d ln m/d ln V was 1 or more, another meta-GGA found no magnetic order in half, and typically differed by a factor of two in the rest."}, "caution": "The crystal's structure or ground state is in some doubt; see the notes after the results.", "values": {"log_moment_slope_with_log_volume": 15.9, "hydrostatic_bulk_modulus_GPa": 170}, "structure": {"cell": {"a": 4.134, "b": 12.349, "c": 3.143}, "sites": [["V", "2a", 0, 0, 0], ["V", "4i", 0, 0.3278, 0], ["V", "4j", 0, 0.161, 0.5], ["Ge", "2c", 0.5, 0, 0.5]], "relaxed_in": "r²SCAN", "starting_structure": "a calculated one from the Alexandria database"}, "ground_state": {"method": "r²SCAN", "program": "dft", "energy_above_hull_meV_per_atom": 48, "magnetic_order": "antiferromagnetic", "kind_of_order_is_decided_in_this_method": false}, "notes_on_the_results": {"notes": ["With 2% less and more volume (steps of 0.02 in ln V), and the shape and atoms relaxed, in the same magnetic order, the pressure changes by +3.57 and −3.23 GPa, which is a bulk modulus of 170 GPa. Each 1% of volume changes a by 0.31%, b by 0.36% and c by 0.33%.", "The integral of the spin density's size, which is 0.35 μB per atom, changes by −34.42% when squeezed and by +29.11% when stretched, so d ln m/d ln V is 15.88.", "The remaining notes are on the crystal's structure and ground state.", "The magnetic order is undecided, since the lowest states are too close to rank with confidence. Only some starts reach its moments, and DFT often gives such a metal moments that the real one lacks, so this one's may not be real."]}, "run_times": {"this_property": ["r²SCAN relaxation in a fixed cell, 10 runs (12 atoms, 540 k-points, spin-polarised): from 23 s (1 step) to 76 s (4 steps) on 16 vCPUs (AMD EPYC), summing to 6.9 min."]}}